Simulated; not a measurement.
{"material": "ScGe on AlAs(001)", "family": "metallic compounds on III–V and II–VI semiconductors", "design": {"semiconductor": "AlAs", "face": "(001)", "contact": "ScGe"}, "name": "ScGe on AlAs(001)", "semiconductor": "AlAs", "semiconductor_face": "(001)", "contact": "ScGe", "contact_structure": "CrB type", "contact_space_group": "Cmcm", "spin": "none, so any magnetic order is left out", "terminating_element": null, "segregated_element": null, "method": "Periodic cells of alternating semiconductor and contact, each with two interfaces and its own orientation of the contact, which takes the strain. The learned potential PET-MAD chose each cell's endings and arrangement. Our DFT code then relaxed all but the semiconductor's middle in r²SCAN (PAW, 480 eV). A barrier joins r²SCAN's Fermi level to the bulk's HSE06 band edges through the electrostatic potential in that middle, with spin–orbit coupling in the valence edge. It and the interface energy are means of the cell's two interfaces. The interface energy is against the bulk semiconductor and the strained contact, whose strain energy is the learned potential's, at the chemical potentials given, and against the pure element for any added atoms. A relaxation has settled once its forces are under 0.12 eV/Å and the next step promises under 0.03 eV, or once they are under 0.35 eV/Å and two steps have gained under 0.03 eV.", "check_against_measurements": {"summary": "This method failed its comparison with measurements on such contacts. Against 47 published barriers of cleanly laid contacts on III–V crystals, nearly all pure metals and two on an antimony-covered face, it was 0.30 eV off (root mean square), and 0.19 eV too low on average. The difference between two contacts on one crystal was 0.22 eV off, which is worse than the 0.17 eV of predicting none, though the difference between two semiconductors under one metal did beat that. These compounds, the ordered alloys and interface energies are unchecked. So these values are this method's, and aren't known to be a real contact's.", "properties": {}}, "notes": ["arsenic's chemical potential is against its layers as r²SCAN relaxed them, which lie much further apart than in grey arsenic", "every interface is clean and at 0 K; the search lets the outer 3 to 4 Å of each crystal mix, which for a reactive metal can take up most or all of the contact, as that may be only 11 Å thick", "the search is short and can miss the lowest arrangement, and the barriers have no image lowering or band bending", "the k-mesh is shifted to leave out the zone's centre, so states at a band's very edge aren't sampled; a negative barrier means that the Fermi level lies in the band, and its size is rough", "VASP supplied the band edges' small steps from the k-mesh to the true extrema, and the spin–orbit shift"], "caution": "Some of these results are doubtful; see the notes after them.", "electron_barrier_eV": 0.37, "hole_barrier_eV": 1.62, "hse06_band_gap_eV": 1.99, "interface_energy_J_per_m2": -0.14, "values_are": "means over the cells", "cells_without_a_result": 0, "barrier_standard_error_eV": 0.17, "barrier_standard_error_is": "from the difference between a cell's two interfaces", "chemical_potentials_against_the_elements_eV": {"Al": -0.63, "As": -0.63, "Sc": -0.91, "Ge": -0.91}, "cells": [{"contact_face": "(010)", "contact_strains_percent": [6.6, 0.0], "area_angstrom2": 64.4, "formula": "Al31As36Ge16Sc24", "electron_barrier_eV": 0.18, "hole_barrier_eV": 1.82, "interface_energy_J_per_m2": -0.35, "rough_electron_barriers_at_the_semiconductors_upper_and_lower_faces_from_the_field_in_its_middle_eV": [-0.31, 0.67], "k_mesh": [4, 4, 1], "largest_force_eV_per_angstrom": 0.073, "relaxation_settled": true, "thickest_mixed_layer_angstrom": 0.0, "contact_atoms": 40, "contact_atoms_over_3.6_angstrom_from_the_semiconductors": 24, "structure_from_the_learned_potential": {"lattice_angstrom": [[8.028, 0.0, 0.0], [0.0, 8.028, 0.0], [-1.692, 1.998, 36.159]], "species": ["Ge", "Ge", "Ge", "Ge", "Sc", "Sc", "Sc", "Sc", "Sc", "Sc", "Sc", "Sc", "As", "As", "As", "As", "Al", "Al", "Al", "As", "As", "As", "As", "Al", "Al", "Al", "Al", "As", "As", "As", "As", "Al", "Al", "Al", "Al", "As", "As", "As", "As", "Al", "Al", "Al", "Al", "As", "As", "As", "As", "Al", "Al", "Al", "Al", "As", "As", "As", "As", "Al", "Al", "Al", "Al", "As", "As", "As", "As", "Al", "Al", "Al", "Al", "As", "As", "As", "As", "Al", "Al", "Al", "Al", "As", "As", "As", "As", "Sc", "Sc", "Sc", "Sc", "Sc", "Sc", "Sc", "Sc", "Ge", "Ge", "Ge", "Ge", "Ge", "Ge", "Ge", "Ge", "Sc", "Sc", "Sc", "Sc", "Sc", "Sc", "Sc", "Sc", "Ge", "Ge", "Ge", "Ge"], "cartesian_positions_angstrom": [[1.961, 4.0, -14.569], [1.96, 0.022, -14.569], [5.993, 8.028, -14.377], [5.994, 4.022, -14.376], [3.958, 6.024, -14.117], [7.981, 6.024, -14.091], [3.984, 2.011, -14.069], [7.953, 2.011, -14.042], [1.999, 4.036, -11.936], [1.998, 8.014, -11.937], [6.016, 7.872, -11.576], [6.017, 4.173, -11.578], [3.917, 6.024, -11.416], [0.085, 6.024, -11.399], [4.03, 2.01, -11.312], [8.003, 2.01, -11.296], [2.007, 6.022, -9.756], [2.011, 2.008, -9.742], [6.02, 2.006, -9.479], [6.02, 7.787, -8.668], [6.018, 4.255, -8.67], [2.008, 4.018, -8.399], [2.008, 8.024, -8.399], [7.915, 4.026, -7.104], [4.127, 8.014, -7.101], [7.915, 8.017, -7.102], [4.127, 4.024, -7.102], [4.023, 6.019, -5.683], [4.032, 2.006, -5.703], [8.018, 6.02, -5.684], [8.009, 2.008, -5.705], [6.021, 2.007, -4.257], [6.021, 6.021, -4.257], [2.007, 2.007, -4.257], [2.007, 6.021, -4.257], [6.021, 4.014, -2.838], [6.021, 0.0, -2.838], [2.007, 4.014, -2.838], [2.007, 0.0, -2.838], [0.0, 0.0, -1.419], [0.0, 4.014, -1.419], [4.014, 0.0, -1.419], [4.014, 4.014, -1.419], [0.0, 2.007, 0.0], [0.0, 6.021, 0.0], [4.014, 2.007, 0.0], [4.014, 6.021, 0.0], [2.007, 6.021, 1.419], [2.007, 2.007, 1.419], [6.021, 6.021, 1.419], [6.021, 2.007, 1.419], [2.007, 0.0, 2.838], [2.007, 4.014, 2.838], [6.021, 0.0, 2.838], [6.021, 4.014, 2.838], [4.014, 4.014, 4.257], [4.014, 0.0, 4.257], [8.028, 4.014, 4.257], [8.028, 0.0, 4.257], [4.012, 6.02, 5.71], [4.012, 2.006, 5.71], [8.028, 6.02, 5.71], [8.028, 2.006, 5.71], [2.006, 6.021, 7.104], [6.02, 2.007, 7.101], [2.006, 2.007, 7.104], [6.02, 6.021, 7.101], [6.022, 8.027, 8.556], [2.009, 8.027, 8.561], [2.009, 4.013, 8.561], [6.022, 4.013, 8.556], [0.0, 4.014, 9.952], [0.0, 8.028, 9.952], [4.02, 4.014, 9.953], [4.02, 8.028, 9.953], [4.018, 6.02, 11.561], [0.001, 2.006, 11.557], [4.018, 2.006, 11.561], [0.001, 6.02, 11.557], [6.024, 8.026, 12.22], [6.024, 4.012, 12.22], [2.014, 8.026, 12.208], [2.014, 4.012, 12.208], [4.021, 6.016, 14.363], [0.008, 2.002, 14.354], [4.021, 2.002, 14.363], [0.008, 6.016, 14.354], [6.024, 8.023, 14.85], [6.025, 4.01, 14.85], [2.009, 8.024, 14.831], [2.009, 4.01, 14.831], [0.067, 8.024, 16.624], [0.067, 4.01, 16.621], [4.088, 8.024, 16.652], [4.089, 4.01, 16.651], [6.084, 6.017, 17.109], [6.084, 2.002, 17.109], [2.079, 6.016, 17.082], [2.079, 2.003, 17.082], [0.146, 8.022, 19.357], [0.14, 4.008, 19.355], [4.148, 8.022, 19.41], [4.151, 4.009, 19.416], [6.137, 6.013, 19.857], [6.137, 2.007, 19.857], [2.135, 6.009, 19.807], [2.136, 2.011, 19.808]]}, "structure_relaxed_in_r2scan": {"lattice_angstrom": [[8.028, 0.0, 0.0], [0.0, 8.028, 0.0], [-1.986, 2.004, 36.171]], "species": ["Ge", "Ge", "Ge", "Ge", "Sc", "Sc", "Sc", "Sc", "Sc", "Sc", "Sc", "Sc", "As", "As", "As", "As", "Al", "Al", "Al", "As", "As", "As", "As", "Al", "Al", "Al", "Al", "As", "As", "As", "As", "Al", "Al", "Al", "Al", "As", "As", "As", "As", "Al", "Al", "Al", "Al", "As", "As", "As", "As", "Al", "Al", "Al", "Al", "As", "As", "As", "As", "Al", "Al", "Al", "Al", "As", "As", "As", "As", "Al", "Al", "Al", "Al", "As", "As", "As", "As", "Al", "Al", "Al", "Al", "As", "As", "As", "As", "Sc", "Sc", "Sc", "Sc", "Sc", "Sc", "Sc", "Sc", "Ge", "Ge", "Ge", "Ge", "Ge", "Ge", "Ge", "Ge", "Sc", "Sc", "Sc", "Sc", "Sc", "Sc", "Sc", "Sc", "Ge", "Ge", "Ge", "Ge"], "cartesian_positions_angstrom": [[2.004, 3.999, -14.564], [2.004, 0.016, -14.564], [6.015, 8.023, -14.379], [6.015, 4.019, -14.379], [4.014, 6.021, -14.113], [8.028, 6.021, -14.113], [4.024, 2.007, -14.069], [8.019, 2.007, -14.071], [2.006, 4.041, -11.934], [2.006, 8.001, -11.934], [6.017, 7.867, -11.622], [6.017, 4.175, -11.622], [3.921, 6.021, -11.395], [0.089, 6.021, -11.396], [4.019, 2.007, -11.308], [8.021, 2.007, -11.31], [2.005, 6.021, -9.76], [2.007, 2.007, -9.724], [6.024, 2.007, -9.498], [6.02, 7.787, -8.646], [6.02, 4.254, -8.646], [2.006, 4.021, -8.388], [2.006, 8.02, -8.388], [7.912, 4.022, -7.108], [4.128, 8.021, -7.108], [7.912, 8.02, -7.108], [4.128, 4.021, -7.108], [4.021, 6.021, -5.666], [4.026, 2.007, -5.682], [8.02, 6.021, -5.666], [8.015, 2.007, -5.683], [6.021, 2.007, -4.257], [6.021, 6.021, -4.257], [2.007, 2.007, -4.257], [2.007, 6.021, -4.257], [6.021, 4.014, -2.838], [6.021, 0.0, -2.838], [2.007, 4.014, -2.838], [2.007, 0.0, -2.838], [0.0, 0.0, -1.419], [0.0, 4.014, -1.419], [4.014, 0.0, -1.419], [4.014, 4.014, -1.419], [0.0, 2.007, 0.0], [0.0, 6.021, 0.0], [4.014, 2.007, 0.0], [4.014, 6.021, 0.0], [2.007, 6.021, 1.419], [2.007, 2.007, 1.419], [6.021, 6.021, 1.419], [6.021, 2.007, 1.419], [2.007, 0.0, 2.838], [2.007, 4.014, 2.838], [6.021, 0.0, 2.838], [6.021, 4.014, 2.838], [4.014, 4.014, 4.257], [4.014, 0.0, 4.257], [8.028, 4.014, 4.257], [8.028, 0.0, 4.257], [4.016, 6.021, 5.693], [4.016, 2.007, 5.693], [8.03, 6.021, 5.694], [8.03, 2.007, 5.694], [2.01, 6.02, 7.101], [6.023, 2.007, 7.101], [2.01, 2.006, 7.101], [6.023, 6.02, 7.101], [6.025, 8.027, 8.537], [2.014, 8.027, 8.538], [2.014, 4.013, 8.538], [6.025, 4.013, 8.537], [0.006, 4.014, 9.931], [0.006, 8.027, 9.932], [4.021, 4.014, 9.937], [4.021, 8.027, 9.937], [4.028, 6.02, 11.55], [0.014, 2.006, 11.544], [4.028, 2.007, 11.55], [0.014, 6.02, 11.544], [6.037, 8.027, 12.192], [6.036, 4.013, 12.191], [2.022, 8.027, 12.19], [2.022, 4.013, 12.189], [4.043, 6.018, 14.346], [0.028, 2.005, 14.335], [4.043, 2.006, 14.346], [0.028, 6.019, 14.335], [6.048, 8.026, 14.818], [6.05, 4.012, 14.817], [2.039, 8.026, 14.817], [2.036, 4.012, 14.816], [0.036, 8.026, 16.616], [0.036, 4.012, 16.619], [4.049, 8.026, 16.651], [4.049, 4.012, 16.654], [6.053, 6.017, 17.068], [6.053, 2.007, 17.068], [2.046, 6.017, 17.068], [2.046, 2.007, 17.068], [0.05, 8.026, 19.365], [0.051, 4.012, 19.368], [4.062, 8.026, 19.421], [4.061, 4.012, 19.436], [6.071, 6.016, 19.791], [6.071, 2.008, 19.791], [2.061, 6.017, 19.793], [2.062, 2.007, 19.793]]}}, {"contact_face": "(010)", "contact_strains_percent": [6.6, 0.0], "area_angstrom2": 80.6, "formula": "Al40As45Ge20Sc34", "electron_barrier_eV": 0.32, "hole_barrier_eV": 1.68, "interface_energy_J_per_m2": -0.22, "k_mesh": [4, 4, 1], "largest_force_eV_per_angstrom": 0.095, "relaxation_settled": true, "thickest_mixed_layer_angstrom": 2.1, "contact_atoms": 54, "contact_atoms_over_3.6_angstrom_from_the_semiconductors": 30, "structure_from_the_learned_potential": {"lattice_angstrom": [[4.014, 8.028, 0.0], [-8.028, 4.014, 0.0], [-0.124, -3.333, 37.72]], "species": ["Ge", "Ge", "Ge", "Ge", "Ge", "Sc", "Sc", "Sc", "Sc", "Sc", "Sc", "Sc", "Sc", "Sc", "Sc", "As", "As", "As", "As", "As", "Sc", "Sc", "Al", "Al", "Al", "Al", "Al", "As", "As", "As", "As", "As", "Al", "Al", "Al", "Al", "Al", "As", "As", "As", "As", "As", "Al", "Al", "Al", "Al", "Al", "As", "As", "As", "As", "As", "Al", "Al", "Al", "Al", "Al", "As", "As", "As", "As", "As", "Al", "Al", "Al", "Al", "Al", "As", "As", "As", "As", "As", "Al", "Al", "Al", "Al", "Al", "As", "As", "As", "As", "As", "Al", "Al", "Al", "Al", "Al", "As", "As", "As", "As", "As", "Al", "Al", "Al", "Al", "Al", "Sc", "Sc", "As", "As", "As", "As", "As", "Sc", "Sc", "Sc", "Sc", "Sc", "Sc", "Sc", "Sc", "Sc", "Sc", "Ge", "Ge", "Ge", "Ge", "Ge", "Ge", "Ge", "Ge", "Ge", "Ge", "Sc", "Sc", "Sc", "Sc", "Sc", "Sc", "Sc", "Sc", "Sc", "Sc", "Ge", "Ge", "Ge", "Ge", "Ge"], "cartesian_positions_angstrom": [[-1.212, 8.782, -15.495], [1.209, 5.558, -15.467], [-1.931, 3.176, -15.436], [-7.582, 3.981, -15.41], [-4.338, 6.407, -15.387], [1.621, 8.38, -15.066], [-4.777, 3.575, -15.042], [0.88, 2.745, -14.966], [-1.586, 5.962, -14.963], [-4.025, 9.202, -14.958], [-1.214, 8.931, -12.826], [1.299, 5.633, -12.78], [-1.98, 3.082, -12.738], [-7.556, 3.946, -12.7], [-4.262, 6.388, -12.654], [1.585, 8.384, -12.414], [-4.763, 3.627, -12.368], [0.991, 2.72, -12.186], [-4.009, 9.26, -12.119], [-1.475, 5.964, -12.098], [0.013, 7.603, -10.282], [-0.198, 4.158, -10.247], [-1.208, 10.167, -10.178], [2.319, 5.847, -10.144], [-2.466, 2.109, -10.084], [-5.547, 6.04, -10.042], [-2.801, 6.108, -9.921], [-6.008, 4.008, -8.706], [2.104, 7.979, -8.654], [-2.045, 8.131, -8.602], [-6.021, 7.985, -8.519], [-2.101, 4.111, -8.441], [-7.975, 4.005, -7.184], [0.028, 7.988, -7.136], [-4.12, 4.023, -7.083], [-3.99, 8.028, -7.076], [-0.026, 4.05, -7.027], [-0.005, 10.012, -5.722], [-4.021, 6.022, -5.676], [-4.012, 10.057, -5.71], [-0.001, 1.981, -5.723], [0.01, 6.044, -5.663], [2.007, 6.021, -4.257], [-2.007, 2.007, -4.257], [-2.007, 6.021, -4.257], [-2.007, 10.034, -4.257], [-6.021, 6.021, -4.257], [2.007, 8.028, -2.838], [-2.007, 4.014, -2.838], [-2.007, 8.028, -2.838], [-6.021, 4.014, -2.838], [2.007, 4.014, -2.838], [-4.014, 8.028, -1.419], [4.014, 8.028, -1.419], [0.0, 4.014, -1.419], [0.0, 8.028, -1.419], [-4.014, 4.014, -1.419], [-4.014, 10.034, 0.0], [0.0, 2.007, 0.0], [0.0, 6.021, 0.0], [-4.014, 2.007, 0.0], [-4.014, 6.021, 0.0], [-2.007, 6.021, 1.419], [-2.007, 10.034, 1.419], [-6.021, 6.021, 1.419], [2.007, 6.021, 1.419], [-2.007, 2.007, 1.419], [-2.007, 8.028, 2.838], [-6.021, 4.014, 2.838], [2.007, 4.014, 2.838], [2.007, 8.028, 2.838], [-2.007, 4.014, 2.838], [0.0, 4.014, 4.257], [0.0, 8.028, 4.257], [-4.014, 4.014, 4.257], [-4.014, 8.028, 4.257], [0.0, 0.0, 4.257], [0.024, 6.016, 5.724], [-3.989, 2.005, 5.725], [-4.016, 6.012, 5.675], [-4.036, 10.044, 5.663], [-0.02, 2.008, 5.709], [-2.045, 10.011, 7.029], [-6.022, 6.044, 7.078], [-2.019, 5.912, 7.081], [2.049, 6.049, 7.136], [-1.995, 2.06, 7.179], [-2.107, 7.932, 8.433], [-5.977, 4.013, 8.524], [1.904, 3.977, 8.602], [2.065, 8.128, 8.651], [-2.004, 4.023, 8.702], [-4.102, 7.224, 9.917], [-4.036, 4.478, 10.039], [-0.097, 7.6, 10.06], [-7.855, 4.314, 10.147], [-0.156, 4.855, 10.176], [-2.153, 9.828, 10.252], [2.422, 6.026, 10.278], [-3.954, 8.54, 12.102], [0.787, 1.986, 12.125], [-4.724, 2.984, 12.186], [-1.612, 5.234, 12.368], [1.657, 7.582, 12.409], [-4.367, 5.748, 12.67], [-1.933, 2.436, 12.703], [-1.064, 8.023, 12.734], [-3.617, 11.313, 12.784], [1.115, 4.761, 12.816], [0.844, 2.018, 14.964], [-3.962, 8.464, 14.972], [-4.742, 2.894, 14.968], [-1.554, 5.259, 15.037], [1.665, 7.65, 15.056], [-1.96, 2.441, 15.42], [-4.374, 5.678, 15.404], [-1.156, 8.098, 15.448], [-3.549, 11.253, 15.468], [1.258, 4.819, 15.48], [2.966, 6.122, 17.282], [0.543, 9.356, 17.266], [-5.874, 4.529, 17.252], [-0.256, 3.708, 17.266], [-2.672, 6.95, 17.257], [-0.663, 0.905, 17.716], [-3.078, 4.124, 17.711], [-5.479, 7.318, 17.711], [0.132, 6.527, 17.71], [-2.267, 9.744, 17.726], [3.024, 6.162, 20.017], [0.617, 9.398, 20.018], [-5.801, 4.554, 20.013], [-0.199, 3.758, 19.999], [-2.624, 6.991, 20.002], [-0.591, 0.946, 20.467], [-3.005, 4.173, 20.473], [-5.434, 7.353, 20.443], [0.189, 6.573, 20.423], [-2.213, 9.779, 20.463]]}, "structure_relaxed_in_r2scan": {"lattice_angstrom": [[4.014, 8.028, 0.0], [-8.028, 4.014, 0.0], [-0.177, -3.453, 37.69]], "species": ["Ge", "Ge", "Ge", "Ge", "Ge", "Sc", "Sc", "Sc", "Sc", "Sc", "Sc", "Sc", "Sc", "Sc", "Sc", "As", "As", "As", "As", "As", "Sc", "Sc", "Al", "Al", "Al", "Al", "Al", "As", "As", "As", "As", "As", "Al", "Al", "Al", "Al", "Al", "As", "As", "As", "As", "As", "Al", "Al", "Al", "Al", "Al", "As", "As", "As", "As", "As", "Al", "Al", "Al", "Al", "Al", "As", "As", "As", "As", "As", "Al", "Al", "Al", "Al", "Al", "As", "As", "As", "As", "As", "Al", "Al", "Al", "Al", "Al", "As", "As", "As", "As", "As", "Al", "Al", "Al", "Al", "Al", "As", "As", "As", "As", "As", "Al", "Al", "Al", "Al", "Al", "Sc", "Sc", "As", "As", "As", "As", "As", "Sc", "Sc", "Sc", "Sc", "Sc", "Sc", "Sc", "Sc", "Sc", "Sc", "Ge", "Ge", "Ge", "Ge", "Ge", "Ge", "Ge", "Ge", "Ge", "Ge", "Sc", "Sc", "Sc", "Sc", "Sc", "Sc", "Sc", "Sc", "Sc", "Sc", "Ge", "Ge", "Ge", "Ge", "Ge"], "cartesian_positions_angstrom": [[-1.245, 8.816, -15.447], [1.176, 5.594, -15.416], [-1.989, 3.205, -15.386], [-7.637, 4.002, -15.383], [-4.395, 6.426, -15.352], [1.573, 8.408, -15.042], [-4.838, 3.608, -15.013], [0.835, 2.768, -14.948], [-1.63, 6.001, -14.955], [-4.069, 9.241, -14.938], [-1.293, 8.985, -12.78], [1.263, 5.644, -12.755], [-2.056, 3.093, -12.692], [-7.618, 3.978, -12.695], [-4.305, 6.427, -12.64], [1.54, 8.397, -12.375], [-4.814, 3.674, -12.323], [0.932, 2.75, -12.177], [-4.052, 9.297, -12.079], [-1.525, 5.966, -12.053], [-0.04, 7.658, -10.277], [-0.228, 4.163, -10.246], [-1.114, 10.202, -10.18], [2.286, 5.869, -10.118], [-2.403, 2.11, -9.99], [-5.582, 6.026, -10.049], [-2.833, 6.103, -9.89], [-6.02, 3.993, -8.688], [2.107, 7.981, -8.622], [-2.035, 8.099, -8.551], [-6.023, 7.982, -8.498], [-2.088, 4.129, -8.383], [-7.97, 3.997, -7.178], [0.028, 7.981, -7.133], [-4.137, 4.004, -7.087], [-3.992, 8.025, -7.061], [-0.011, 4.053, -7.009], [-0.004, 10.004, -5.702], [-4.026, 6.01, -5.662], [-4.01, 10.055, -5.69], [0.001, 1.977, -5.704], [0.018, 6.047, -5.638], [2.007, 6.021, -4.257], [-2.007, 2.007, -4.257], [-2.007, 6.021, -4.257], [-2.007, 10.034, -4.257], [-6.021, 6.021, -4.257], [2.007, 8.028, -2.838], [-2.007, 4.014, -2.838], [-2.007, 8.028, -2.838], [-6.021, 4.014, -2.838], [2.007, 4.014, -2.838], [-4.014, 8.028, -1.419], [4.014, 8.028, -1.419], [0.0, 4.014, -1.419], [0.0, 8.028, -1.419], [-4.014, 4.014, -1.419], [-4.014, 10.034, 0.0], [0.0, 2.007, 0.0], [0.0, 6.021, 0.0], [-4.014, 2.007, 0.0], [-4.014, 6.021, 0.0], [-2.007, 6.021, 1.419], [-2.007, 10.034, 1.419], [-6.021, 6.021, 1.419], [2.007, 6.021, 1.419], [-2.007, 2.007, 1.419], [-2.007, 8.028, 2.838], [-6.021, 4.014, 2.838], [2.007, 4.014, 2.838], [2.007, 8.028, 2.838], [-2.007, 4.014, 2.838], [0.0, 4.014, 4.257], [0.0, 8.028, 4.257], [-4.014, 4.014, 4.257], [-4.014, 8.028, 4.257], [0.0, 0.0, 4.257], [0.031, 6.018, 5.699], [-3.981, 2.009, 5.706], [-3.998, 6.009, 5.664], [-4.035, 10.053, 5.639], [-0.015, 2.01, 5.691], [-2.042, 10.032, 7.015], [-6.011, 6.048, 7.064], [-1.991, 5.902, 7.091], [2.054, 6.053, 7.129], [-1.984, 2.07, 7.18], [-2.118, 7.953, 8.389], [-5.962, 4.022, 8.509], [1.939, 3.996, 8.547], [2.059, 8.127, 8.616], [-1.973, 4.021, 8.693], [-4.097, 7.214, 9.887], [-3.999, 4.473, 10.055], [-0.097, 7.633, 9.991], [-7.869, 4.305, 10.119], [-0.152, 4.901, 10.192], [-2.133, 9.816, 10.247], [2.387, 5.993, 10.277], [-3.957, 8.523, 12.049], [0.761, 1.985, 12.086], [-4.732, 2.95, 12.183], [-1.638, 5.236, 12.333], [1.654, 7.584, 12.377], [-4.392, 5.748, 12.645], [-1.945, 2.428, 12.708], [-1.044, 8.017, 12.694], [-3.624, 11.314, 12.753], [1.096, 4.731, 12.781], [0.853, 2.0, 14.936], [-3.965, 8.444, 14.955], [-4.752, 2.879, 14.95], [-1.573, 5.244, 15.003], [1.662, 7.639, 15.036], [-1.955, 2.433, 15.407], [-4.384, 5.667, 15.372], [-1.163, 8.092, 15.395], [-3.542, 11.238, 15.42], [1.266, 4.809, 15.44], [2.911, 6.08, 17.279], [0.501, 9.302, 17.267], [-5.919, 4.477, 17.262], [-0.302, 3.67, 17.266], [-2.718, 6.895, 17.255], [-0.69, 0.871, 17.694], [-3.12, 4.08, 17.69], [-5.522, 7.276, 17.679], [0.086, 6.484, 17.675], [-2.308, 9.7, 17.69], [2.963, 6.116, 20.016], [0.542, 9.333, 20.017], [-5.862, 4.508, 20.01], [-0.248, 3.708, 19.995], [-2.672, 6.94, 20.002], [-0.657, 0.896, 20.444], [-3.066, 4.11, 20.439], [-5.481, 7.301, 20.401], [0.133, 6.516, 20.395], [-2.266, 9.74, 20.425]]}}, {"contact_face": "(021)", "contact_strains_percent": [0.0, -4.3], "area_angstrom2": 96.7, "formula": "Al48As55Ge32Sc41", "electron_barrier_eV": 0.62, "hole_barrier_eV": 1.37, "interface_energy_J_per_m2": 0.16, "rough_electron_barriers_at_the_semiconductors_upper_and_lower_faces_from_the_field_in_its_middle_eV": [0.76, 0.49], "k_mesh": [4, 2, 1], "largest_force_eV_per_angstrom": 0.075, "relaxation_settled": true, "thickest_mixed_layer_angstrom": 0.7, "contact_atoms": 73, "contact_atoms_over_3.6_angstrom_from_the_semiconductors": 52, "structure_from_the_learned_potential": {"lattice_angstrom": [[8.028, 0.0, 0.0], [0.0, 12.041, 0.0], [2.012, -1.517, 38.915]], "species": ["Sc", "Sc", "Sc", "Sc", "Sc", "Sc", "Sc", "Sc", "Ge", "Ge", "Ge", "Ge", "Ge", "Ge", "Ge", "Ge", "Sc", "Sc", "Sc", "Sc", "Sc", "Sc", "Sc", "Sc", "As", "As", "As", "As", "As", "As", "Sc", "Al", "Al", "Al", "Al", "Al", "Al", "As", "As", "As", "As", "As", "As", "Al", "Al", "Al", "Al", "Al", "Al", "As", "As", "As", "As", "As", "As", "Al", "Al", "Al", "Al", "Al", "Al", "As", "As", "As", "As", "As", "As", "Al", "Al", "Al", "Al", "Al", "Al", "As", "As", "As", "As", "As", "As", "Al", "Al", "Al", "Al", "Al", "Al", "As", "As", "As", "As", "As", "As", "Al", "Al", "Al", "Al", "Al", "Al", "As", "As", "As", "As", "As", "As", "Al", "Al", "Al", "Al", "Al", "Al", "As", "As", "As", "As", "As", "As", "Al", "Al", "Al", "Al", "Al", "Al", "As", "As", "As", "As", "As", "As", "As", "Sc", "Sc", "Sc", "Sc", "Sc", "Sc", "Sc", "Sc", "Ge", "Ge", "Ge", "Ge", "Ge", "Ge", "Ge", "Ge", "Sc", "Sc", "Sc", "Sc", "Sc", "Sc", "Sc", "Sc", "Ge", "Ge", "Ge", "Ge", "Ge", "Ge", "Ge", "Ge", "Sc", "Sc", "Sc", "Sc", "Sc", "Sc", "Sc", "Sc", "Ge", "Ge", "Ge", "Ge", "Ge", "Ge", "Ge", "Ge"], "cartesian_positions_angstrom": [[8.022, 1.483, -16.401], [4.009, 1.483, -16.396], [2.009, 7.54, -16.413], [6.011, 7.539, -16.413], [8.022, 10.287, -16.343], [2.006, 4.254, -16.348], [6.012, 4.254, -16.349], [4.009, 10.285, -16.325], [8.021, 5.733, -15.168], [4.008, 5.735, -15.139], [6.019, 11.691, -15.005], [1.993, 11.692, -15.006], [8.024, 8.172, -14.546], [1.996, 2.179, -14.54], [6.022, 2.179, -14.539], [4.01, 8.182, -14.468], [4.009, 3.605, -13.366], [8.024, 3.629, -13.343], [4.007, 0.396, -13.302], [6.019, 6.401, -13.288], [1.994, 6.401, -13.29], [8.02, 0.384, -13.265], [6.035, 9.58, -13.271], [1.988, 9.582, -13.273], [8.024, 10.272, -11.542], [8.025, 5.788, -11.531], [4.007, 10.467, -11.465], [4.008, 5.543, -11.447], [0.01, 2.041, -11.244], [4.024, 2.014, -11.242], [4.011, 8.002, -10.679], [1.909, 10.232, -10.022], [6.111, 10.234, -10.024], [6.122, 5.818, -10.017], [1.901, 5.811, -10.015], [2.013, 2.009, -9.923], [6.032, 2.012, -9.923], [5.992, 8.03, -8.719], [2.03, 8.026, -8.719], [2.001, 0.036, -8.457], [6.025, 0.038, -8.458], [6.025, 3.976, -8.45], [2.003, 3.973, -8.447], [8.025, 8.027, -7.19], [4.012, 8.029, -7.133], [4.013, 12.033, -7.073], [4.014, 4.024, -7.066], [8.027, 12.044, -7.064], [8.027, 4.007, -7.058], [4.014, 2.005, -5.673], [4.014, 6.042, -5.695], [4.013, 10.016, -5.698], [8.027, 2.003, -5.657], [8.027, 6.053, -5.719], [8.028, 10.001, -5.72], [6.021, 10.034, -4.257], [6.021, 2.007, -4.257], [6.021, 6.021, -4.257], [2.007, 10.034, -4.257], [2.007, 2.007, -4.257], [2.007, 6.021, -4.257], [6.021, 0.0, -2.838], [6.021, 4.014, -2.838], [6.021, 8.028, -2.838], [2.007, 12.041, -2.838], [2.007, 4.014, -2.838], [2.007, 8.028, -2.838], [0.0, 8.028, -1.419], [0.0, 0.0, -1.419], [0.0, 4.014, -1.419], [4.014, 8.028, -1.419], [4.014, 0.0, -1.419], [4.014, 4.014, -1.419], [0.0, 10.034, 0.0], [0.0, 2.007, 0.0], [0.0, 6.021, 0.0], [4.014, 10.034, 0.0], [4.014, 2.007, 0.0], [4.014, 6.021, 0.0], [2.007, 6.021, 1.419], [2.007, 10.034, 1.419], [2.007, 2.007, 1.419], [6.021, 6.021, 1.419], [6.021, 10.034, 1.419], [6.021, 2.007, 1.419], [2.007, 8.028, 2.838], [2.007, 0.0, 2.838], [2.007, 4.014, 2.838], [6.021, 8.028, 2.838], [6.021, 0.0, 2.838], [6.021, 4.014, 2.838], [4.014, 4.014, 4.257], [4.014, 8.028, 4.257], [4.014, 0.0, 4.257], [8.028, 4.014, 4.257], [8.028, 8.028, 4.257], [8.028, 0.0, 4.257], [3.991, 6.001, 5.694], [4.008, 10.035, 5.668], [3.992, 2.026, 5.695], [8.049, 6.0, 5.693], [8.035, 10.035, 5.668], [8.05, 2.026, 5.694], [6.022, 10.036, 7.056], [6.021, 2.092, 7.066], [6.02, 5.938, 7.066], [2.008, 10.035, 7.082], [2.006, 2.023, 7.161], [2.006, 6.006, 7.159], [6.023, 7.961, 8.382], [6.024, 0.069, 8.387], [2.01, 8.063, 8.547], [2.01, 12.007, 8.55], [2.004, 4.015, 8.658], [6.018, 4.013, 8.642], [7.959, 7.979, 9.855], [4.088, 7.976, 9.855], [7.961, 0.051, 9.859], [4.087, 0.055, 9.859], [-0.006, 4.024, 10.12], [4.012, 4.024, 10.12], [4.795, 10.031, 11.124], [7.244, 10.031, 11.126], [8.023, 6.149, 11.492], [4.025, 6.147, 11.493], [0.005, 1.888, 11.501], [4.018, 1.89, 11.501], [2.008, 9.967, 12.187], [0.055, 11.681, 13.163], [3.961, 11.68, 13.164], [4.013, 8.41, 13.235], [0.009, 8.41, 13.235], [6.026, 2.443, 13.249], [2.013, 2.452, 13.256], [2.01, 5.702, 13.275], [6.024, 5.702, 13.288], [0.005, 3.898, 14.479], [4.017, 3.898, 14.48], [6.021, 9.841, 14.487], [2.009, 9.858, 14.64], [6.023, 0.312, 14.902], [2.009, 0.372, 15.01], [0.003, 6.343, 15.133], [4.012, 6.343, 15.133], [4.037, 1.772, 16.302], [8.009, 1.772, 16.302], [6.023, 7.807, 16.326], [2.008, 7.784, 16.347], [7.976, 10.582, 16.368], [4.069, 10.582, 16.37], [2.01, 4.524, 16.392], [6.024, 4.531, 16.39], [2.008, 11.982, 17.634], [6.023, 12.006, 17.677], [4.016, 5.98, 17.684], [0.002, 5.98, 17.685], [2.009, 2.435, 18.121], [6.023, 2.448, 18.127], [4.015, 8.486, 18.139], [0.002, 8.487, 18.139], [2.008, 9.912, 19.424], [6.022, 9.914, 19.428], [4.016, 3.868, 19.408], [0.002, 3.868, 19.408], [2.009, 6.676, 19.482], [6.022, 6.675, 19.484], [4.013, 0.633, 19.455], [0.004, 0.633, 19.456], [2.008, 2.061, 20.747], [6.022, 2.061, 20.754], [4.018, 8.109, 20.758], [-0.002, 8.109, 20.758], [2.008, 4.567, 21.208], [6.022, 4.569, 21.213], [4.014, 10.597, 21.224], [0.001, 10.597, 21.224]]}, "structure_relaxed_in_r2scan": {"lattice_angstrom": [[8.028, 0.0, 0.0], [0.0, 12.041, 0.0], [2.012, -1.482, 38.974]], "species": ["Sc", "Sc", "Sc", "Sc", "Sc", "Sc", "Sc", "Sc", "Ge", "Ge", "Ge", "Ge", "Ge", "Ge", "Ge", "Ge", "Sc", "Sc", "Sc", "Sc", "Sc", "Sc", "Sc", "Sc", "As", "As", "As", "As", "As", "As", "Sc", "Al", "Al", "Al", "Al", "Al", "Al", "As", "As", "As", "As", "As", "As", "Al", "Al", "Al", "Al", "Al", "Al", "As", "As", "As", "As", "As", "As", "Al", "Al", "Al", "Al", "Al", "Al", "As", "As", "As", "As", "As", "As", "Al", "Al", "Al", "Al", "Al", "Al", "As", "As", "As", "As", "As", "As", "Al", "Al", "Al", "Al", "Al", "Al", "As", "As", "As", "As", "As", "As", "Al", "Al", "Al", "Al", "Al", "Al", "As", "As", "As", "As", "As", "As", "Al", "Al", "Al", "Al", "Al", "Al", "As", "As", "As", "As", "As", "As", "Al", "Al", "Al", "Al", "Al", "Al", "As", "As", "As", "As", "As", "As", "As", "Sc", "Sc", "Sc", "Sc", "Sc", "Sc", "Sc", "Sc", "Ge", "Ge", "Ge", "Ge", "Ge", "Ge", "Ge", "Ge", "Sc", "Sc", "Sc", "Sc", "Sc", "Sc", "Sc", "Sc", "Ge", "Ge", "Ge", "Ge", "Ge", "Ge", "Ge", "Ge", "Sc", "Sc", "Sc", "Sc", "Sc", "Sc", "Sc", "Sc", "Ge", "Ge", "Ge", "Ge", "Ge", "Ge", "Ge", "Ge"], "cartesian_positions_angstrom": [[8.024, 1.467, -16.382], [4.01, 1.459, -16.392], [2.012, 7.534, -16.436], [6.009, 7.533, -16.435], [8.024, 10.283, -16.377], [2.008, 4.258, -16.33], [6.012, 4.258, -16.33], [4.01, 10.278, -16.331], [8.024, 5.736, -15.172], [4.011, 5.756, -15.116], [6.026, 11.673, -14.98], [1.995, 11.673, -14.98], [8.024, 8.183, -14.566], [1.994, 2.143, -14.499], [6.027, 2.143, -14.498], [4.011, 8.195, -14.451], [4.011, 3.594, -13.356], [8.025, 3.625, -13.332], [4.011, 0.416, -13.275], [6.028, 6.417, -13.253], [1.992, 6.416, -13.255], [8.024, 0.407, -13.214], [6.052, 9.572, -13.241], [1.969, 9.573, -13.244], [8.026, 10.283, -11.504], [8.026, 5.801, -11.51], [4.01, 10.507, -11.459], [4.01, 5.509, -11.463], [0.0, 2.072, -11.199], [4.014, 2.026, -11.209], [4.013, 8.007, -10.782], [1.934, 10.198, -10.034], [6.088, 10.198, -10.035], [6.093, 5.848, -10.026], [1.93, 5.845, -10.024], [2.01, 2.012, -9.906], [6.019, 2.013, -9.906], [5.974, 8.027, -8.689], [2.05, 8.026, -8.689], [2.001, 0.012, -8.463], [6.025, 0.012, -8.464], [6.024, 4.003, -8.45], [2.002, 4.001, -8.449], [8.026, 8.028, -7.2], [4.012, 8.029, -7.125], [4.013, 12.03, -7.086], [4.013, 4.031, -7.076], [8.027, 12.036, -7.076], [8.027, 4.018, -7.067], [4.014, 2.007, -5.67], [4.013, 6.042, -5.678], [4.013, 10.019, -5.682], [8.027, 2.004, -5.656], [8.027, 6.059, -5.704], [8.027, 9.999, -5.707], [6.021, 10.034, -4.257], [6.021, 2.007, -4.257], [6.021, 6.021, -4.257], [2.007, 10.034, -4.257], [2.007, 2.007, -4.257], [2.007, 6.021, -4.257], [6.021, 0.0, -2.838], [6.021, 4.014, -2.838], [6.021, 8.028, -2.838], [2.007, 12.041, -2.838], [2.007, 4.014, -2.838], [2.007, 8.028, -2.838], [0.0, 8.028, -1.419], [0.0, 0.0, -1.419], [0.0, 4.014, -1.419], [4.014, 8.028, -1.419], [4.014, 0.0, -1.419], [4.014, 4.014, -1.419], [0.0, 10.034, 0.0], [0.0, 2.007, 0.0], [0.0, 6.021, 0.0], [4.014, 10.034, 0.0], [4.014, 2.007, 0.0], [4.014, 6.021, 0.0], [2.007, 6.021, 1.419], [2.007, 10.034, 1.419], [2.007, 2.007, 1.419], [6.021, 6.021, 1.419], [6.021, 10.034, 1.419], [6.021, 2.007, 1.419], [2.007, 8.028, 2.838], [2.007, 0.0, 2.838], [2.007, 4.014, 2.838], [6.021, 8.028, 2.838], [6.021, 0.0, 2.838], [6.021, 4.014, 2.838], [4.014, 4.014, 4.257], [4.014, 8.028, 4.257], [4.014, 0.0, 4.257], [8.028, 4.014, 4.257], [8.028, 8.028, 4.257], [8.028, 0.0, 4.257], [3.996, 6.005, 5.679], [4.009, 10.035, 5.662], [3.996, 2.022, 5.68], [8.046, 6.005, 5.679], [8.034, 10.035, 5.662], [8.046, 2.022, 5.68], [6.022, 10.033, 7.068], [6.021, 2.084, 7.072], [6.021, 5.935, 7.07], [2.008, 10.036, 7.087], [2.007, 2.022, 7.149], [2.007, 6.005, 7.148], [6.022, 7.959, 8.385], [6.022, 0.062, 8.392], [2.008, 8.054, 8.53], [2.008, 12.014, 8.533], [2.007, 4.014, 8.619], [6.021, 4.009, 8.617], [7.967, 7.98, 9.86], [4.076, 7.979, 9.861], [7.969, 0.046, 9.869], [4.075, 0.046, 9.869], [0.005, 4.01, 10.089], [4.01, 4.01, 10.089], [4.787, 10.02, 11.101], [7.257, 10.02, 11.1], [8.022, 6.119, 11.454], [4.022, 6.119, 11.454], [0.002, 1.912, 11.466], [4.017, 1.912, 11.466], [2.009, 10.017, 12.149], [0.064, 11.669, 13.163], [3.953, 11.669, 13.163], [3.979, 8.42, 13.235], [0.038, 8.421, 13.235], [6.023, 2.424, 13.265], [2.009, 2.435, 13.267], [2.009, 5.707, 13.28], [6.022, 5.693, 13.291], [0.001, 3.879, 14.481], [4.017, 3.878, 14.481], [6.022, 9.842, 14.468], [2.009, 9.853, 14.634], [6.022, 0.31, 14.901], [2.008, 0.376, 15.002], [-0.004, 6.331, 15.126], [4.021, 6.33, 15.127], [4.035, 1.771, 16.319], [8.01, 1.771, 16.319], [6.022, 7.786, 16.336], [2.009, 7.766, 16.334], [7.976, 10.58, 16.354], [4.069, 10.58, 16.354], [2.009, 4.524, 16.411], [6.023, 4.526, 16.411], [2.009, 11.982, 17.662], [6.022, 12.001, 17.705], [4.016, 5.97, 17.714], [0.002, 5.97, 17.714], [2.009, 2.435, 18.145], [6.022, 2.443, 18.155], [4.016, 8.488, 18.131], [0.001, 8.488, 18.131], [2.009, 9.916, 19.423], [6.022, 9.92, 19.438], [4.016, 3.864, 19.457], [0.002, 3.864, 19.457], [2.009, 6.699, 19.496], [6.022, 6.693, 19.498], [4.014, 0.648, 19.501], [0.004, 0.648, 19.5], [2.009, 2.073, 20.813], [6.023, 2.074, 20.827], [4.023, 8.129, 20.784], [-0.005, 8.129, 20.784], [2.009, 4.593, 21.241], [6.022, 4.594, 21.244], [4.016, 10.617, 21.239], [0.001, 10.617, 21.239]]}}], "notes_on_the_results": {"notes": ["in cells 1, 2 and 3 the two interfaces together are rich in the semiconductor's anions, as the search could choose among a face's endings and add atoms; a real contact with fewer to draw on could have another barrier", "the chemical potentials given are in the middle of the range that the two crystals allow; the search could add or remove atoms at those, as if from a reservoir, and the interface energy includes what that gained; had the two crystals been their only source, with pure elements left over, the same cells would give about 1.2 J/m², or less if those elements reacted in turn", "at electron barriers under 0.04 eV the Fermi level is inside r²SCAN's own conduction band, whose electrons may hold the barrier up", "in 1 of its 3 cells the two crystals have mixed, so the interface isn't abrupt: the barrier there is that of the mixed layer found, and not of the contact's own crystal and face, and the interface energy includes the heat of that reaction, as far as this thin cell and short search let it go"]}, "run_times": ["structure search with the learned potential PET-MAD, 8 runs (107 to 176 atoms): 294 to 587 s each on 16 vCPUs (AMD EPYC, Intel Xeon).", "r²SCAN relaxation in our DFT code, 3 runs (107 to 176 atoms): 104 to 315 s each on 16 vCPUs (AMD EPYC).", "r²SCAN single point in our DFT code (107 atoms): 336 s on 16 vCPUs (AMD EPYC).", "r²SCAN single point in our DFT code (139 atoms): 185 s on 16 vCPUs (AMD EPYC).", "r²SCAN single point in our DFT code (176 atoms): 86 s on 60 vCPUs (AMD EPYC)."]}